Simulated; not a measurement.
{"formula": "MnNiSi", "space_group": "P2_1/m", "property": "magnetic ground state among collinear orders", "method": {"name": "r²SCAN", "program": "dft", "known_error": "On metals of V to Ni other than oxides and halides in our tests, it told rightly whether a magnet has a net moment or is an antiferromagnet in 82 of 96, made strong magnets' net moments 14% too large on average, and gave moments to 13 of 22 that have no magnetic order. Its competing phases and elements may have used any of our builds. Put on one zero, their energies agreed within 0.13 meV per atom in nine of ten, but about one magnetic run in fifty ended in another state."}, "notes": ["The moments are spins alone, and a site's is that within a sphere whose radius is about 0.4 of its atom's shortest bond.", "A label such as Mn1 counts that element's sites, in the structure's order.", "Moments that are too large can reverse the polarisation's sign, as they do in iron.", "In our tests r²SCAN made most magnetic metals' net moments too large, a few by over half. A weak moment can be several times too large, and even a large one may not be real.", "r²SCAN's large moments on Mn made several metals' volumes over 5% too large in our tests."], "caution": "Some of these results are doubtful; see the notes after them.", "structure": {"cell": {"a": 5.984, "b": 3.533, "c": 10.259, "beta": 90.54}, "sites": [["Mn", "2e", 0.0206, 0.25, 0.2103], ["Mn", "2e", 0.5305, 0.25, 0.1166], ["Mn", "2e", 0.648, 0.25, 0.4214], ["Ni", "2e", 0.0072, 0.25, 0.5912], ["Ni", "2e", 0.1439, 0.25, 0.9587], ["Ni", "2e", 0.6376, 0.25, 0.7056], ["Si", "2e", 0.239, 0.25, 0.4167], ["Si", "2e", 0.2705, 0.25, 0.75], ["Si", "2e", 0.7617, 0.25, 0.9148]], "relaxed_in": "r²SCAN", "starting_structure": "a calculated one from the Alexandria database"}, "values": {"magnetic_order": "ferromagnetic", "kind_of_order_is_decided_in_this_method": true, "net_moment_μB_per_formula_unit": 3.15, "magnetisation_T": 1.02, "site_moments_μB": {"Mn1": 3.27, "Mn2": 3.23, "Mn3": 3.21, "Ni1": 0.06, "Ni2": 0.12, "Ni3": 0.1, "Si1": -0.1, "Si2": -0.12, "Si3": -0.12}, "spin_polarisation_at_fermi_level_percent": -3, "list_of_orders": [{"order": "parallel spins", "energy_meV_per_magnetic_atom": 0}, {"order": "spins opposed in none of the Mn3–Mn3 pairs at 2.99 Å, all of the Mn2–Mn2 pairs at 2.99 Å, none of the Mn1–Mn2 pairs at 3.08 Å, none of the Mn1–Mn3 pairs at 3.12 Å and none of the Mn1–Mn2 pairs at 3.21 Å", "energy_meV_per_magnetic_atom": 73}, {"order": "spins opposed in none of the Mn3–Mn3 pairs at 2.99 Å, none of the Mn2–Mn2 pairs at 2.99 Å, none of the Mn1–Mn2 pairs at 3.08 Å, none of the Mn1–Mn3 pairs at 3.12 Å and all of the Mn1–Mn2 pairs at 3.21 Å", "energy_meV_per_magnetic_atom": 81}, {"order": "spins opposed in all of the Mn3–Mn3 pairs at 2.99 Å, none of the Mn2–Mn2 pairs at 2.99 Å, none of the Mn1–Mn2 pairs at 3.08 Å, none of the Mn1–Mn3 pairs at 3.12 Å and none of the Mn1–Mn2 pairs at 3.21 Å", "energy_meV_per_magnetic_atom": 102}]}, "measured": ["Measured on MnNiSi (Pnma): saturation moment per atom 0.773 μB (300 K, at 20 kOe).", "Measured on MnNiSi (phase not stated): saturation moment per atom 0.837 μB (4.2 K, at 21.6 kOe).", "Measured on MnNiSi (Pnma): saturation moment per atom 0.8733 μB (saturation magnetization)."], "ground_state": {"method": "r²SCAN", "program": "dft", "energy_above_hull_meV_per_atom": 0}, "notes_on_the_results": {"notes": ["By their coarse meshes of k-points, the list's energies can be several meV off.", "The polarisation is averaged over about 0.1 eV, and is negative since it favours the minority spin.", "This is the lowest state found from 34 collinear starts. The list's distances and energies, per Mn, are from rougher runs with fewer k-points, on the structure relaxed from parallel spins. With the two compared states relaxed and with the full k-points, the best other state lies 57 meV per Mn higher. The list leaves out further states, from +118 up."]}}